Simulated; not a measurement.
{"formula": "Ag5SiTe6", "space_group": "C2/m", "property": "orbital make-up of the electronic states", "method": {"name": "r²SCAN+rVV10, with Löwdin's projections of the states", "program": "our DFT code", "known_error": "In our tests on 61 crystals, our DFT code and VASP agreed within 0.05 eV on a centre and 1 point on a share nine times in ten, but another choice of orbitals often changes a share by 10 to 60% of itself, and typically moves a centre by 0.1 eV, or by 0.3 for an early metal's d and 0.7 for a metal's p."}, "notes": ["Our DFT code projects the states on free atoms' orbitals, made orthogonal by Löwdin's method, and our own script averages over energy, so counts and shares are approximate.", "A shell's centre is the mean energy of the middle 80% of its filled states, over all its element's atoms, and its marks are the means around their 10% and 90% points. Its count includes its share of the bonds, so a formally empty shell has one too.", "Energies are from the Fermi level, and states are counted down to −12 eV, or −17 for Si 3p, Te 5s and Te 5p. A shell may have gaps between its marks, so its centre is a mean and needn't be a level. Weight in a distant band can pull a mark far out, and the centre too.", "Densities of states are of both spins, and are converged to about 5%, except beside narrow peaks and in dips. Those at the Fermi level are averaged over about 0.1 eV, so beside a steep edge they take in its tail.", "The rest of the states lies in shells that aren't named, such as most elements' outer s, or in no orbital, as between the atoms. Most metals' empty p shells aren't projected on, so their neighbours' counts and shares take in part of that weight.", "These states are calculated without spin–orbit coupling, which would split Te 5p."], "structure": {"cell": {"a": 7.133, "b": 12.267, "c": 7.133, "beta": 110.57}, "sites": [["Ag", "2a", 0, 0, 0], ["Ag", "4g", 0, 0.3431, 0], ["Ag", "4h", 0, 0.1729, 0.5], ["Si", "2d", 0, 0.5, 0.5], ["Te", "4i", 0.2432, 0, 0.7144], ["Te", "8j", 0.2248, 0.3418, 0.7532]], "relaxed_in": "r²SCAN+rVV10", "starting_structure": "a calculated one from the Alexandria database"}, "values": {"filled_shells": {"Ag 4d": {"electrons_per_atom": 9.8, "centre_eV": -4.56, "lower_mark_eV": -5.4, "upper_mark_eV": -3.3}, "Si 3p": {"electrons_per_atom": 2.5, "centre_eV": null, "lower_mark_eV": null, "upper_mark_eV": -1.6}, "Te 5s": {"electrons_per_atom": 1.8, "centre_eV": -11.43, "lower_mark_eV": -12.5, "upper_mark_eV": -6.7}, "Te 5p": {"electrons_per_atom": 4.5, "centre_eV": -3.03, "lower_mark_eV": -5.8, "upper_mark_eV": -0.6}}, "states_at_the_fermi_level_per_eV_per_atom": 0.44, "mean_states_per_eV_per_atom_in_ranges_from_the_fermi_level": {"−1.5 to 0 eV": 0.53, "−0.3 to 0 eV": 0.44, "0 to 0.3 eV": 0.39, "0 to 1.5 eV": 0.28}, "shares_at_the_fermi_level_percent": {"Te 5p": 72, "Ag 4d": 13, "Si 3p": 2, "Te 5s": 2, "the rest": 11}, "states_at_the_fermi_level_per_eV_per_atom_of_its_element": {"Ag 4d": 0.14, "Si 3p": 0.1, "Te 5s": 0.014, "Te 5p": 0.64}}, "ground_state": {"method": "r²SCAN+rVV10", "program": "our DFT code", "energy_above_hull_meV_per_atom": 52, "magnetic_order": "none"}, "notes_on_the_results": {"notes": ["Part of Si 3p lies far down, among the s bands, which pull its lower mark down to −11.7 eV, and can pull its centre too, which comes out at −4.96 eV, so neither is given as a value.", "Within 1.5 eV of the Fermi level the density of states, per eV and atom and averaged over about 0.1 eV, is highest (0.60) at −1.35 eV. Within 1.5 eV of the Fermi level it is lowest (0.038) at the upper end of that range."]}, "run_times": {"this_property": ["Our DFT code, r²SCAN+rVV10 single point with density of states (12 atoms, 6×6×6 k-mesh, 1,210-point k-mesh for the density of states): 1.7 min on 16 vCPUs (Intel Xeon)."]}}